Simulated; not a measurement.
{"film": "amorphous Ga–Zn oxide (Ga:Zn = 1:5)", "defect": "one added H", "method": "Plane-wave PAW DFT in VASP 6.6.1, with the potentials In_d, Ga_d_GW, Zn, O and H, at 450 eV, in a periodic amorphous cell of about 72 metal atoms, made self-consistent at the one k-point (¼, ¼, ¼). Each run begins with a rough one in PBEsol, which in a charged cell gives a BRMIX warning, as it starts from neutral atoms. Every run is a single point at a structure that r²SCAN relaxed in our DFT code, in a cell that a learned potential had quenched. A defect's structure is a minimum from a search about one site. It needn't be the lowest there, nor its charge the stable one. The cell has one defect for about 100 O, and a uniform background cancels any charge. Its O are matched to the perfect film's by the least movement, which also names any vacant site, and a distance from the defect is from the nearest of that site and its H. r²SCAN and LAK are meta-GGAs, and HSE06 is a screened hybrid. A quadrupole coupling, as NMR sees it, is C_Q = eQV_zz/h, where V_zz is the largest principal value in size of the electric field gradient at the nucleus, with the atoms at rest and no spin. η is that tensor's asymmetry, from 0 to 1, and near 1 the sign of C_Q means little. Q is 2.85783 for ²H, −25.58 for ¹⁷O, 772 for ¹¹⁵In, 107 for ⁷¹Ga and 122 for ⁶⁷Zn, in mb (Pyykkö, Mol. Phys. 116, 1328, 2018), the last good to 8%. The cores are frozen, so their polarisation is left out. The atoms described are any H, any hydroxyl's O, the nearest metal to any H on metal and, where electrons are trapped, the nearby metal or pair of metals whose spheres gain most s electrons in r²SCAN. Beside an H, those must also match the metals that hold the electrons in our DFT code. If that leaves no O or no metal, the most changed one is added, which is that within 4 Å whose 1s level the defect moves most, up or down. In, Ga and Zn count as bonded to O within 2.65, 2.35 and 2.5 Å, and to H within 2.45, 2.2 and 2.25, and H to O within 1.3.", "film's_making": "The film is modelled by 7 cubic, periodic and stoichiometric cells of 150 atoms, with no surface and no hydrogen of their own. A learned potential cooled each from a melt, at 30 K/ps from 1,900 to 700 K, at no pressure. Most compositions were cooled more slowly, but those like this one then tend to crystallise. 1 more of this film's cells was dropped for beginning to crystallise. r²SCAN relaxed the cells to zero pressure, though a cube keeps a shear stress of about 1 GPa, and aged them: it put a vacancy (neutral, and +2) or a proton at each O, or a hydride beside each metal atom, relaxed, undid that and relaxed again, and kept any form that was over 0.04 eV lower with no O–O or metal–metal bond. A wider search can still find lower ones. A sputtered or ALD film isn't made so, and its structure may differ.", "known_errors": "Against PySCF's r²SCAN with all electrons in 11 small molecules, the gradients at In, Ga and Zn were on average 10 to 12% too small with the usual potentials, and 2 to 4% with semicore ones, which free the next s and p shells. With either they were about 4% too small at O, and 3% too large at H. In four cells of amorphous InGaZnO₄, semicore potentials raised In's by 10%, Ga's by 9% and Zn's by 4%. No value here is corrected for that. In five defects' cells with the usual potentials, a cutoff of 600 eV or four k-points moved an element's in r²SCAN by under 1% on average. No larger cell was tried, and no second code has repeated a film.", "lab_check": "Against seven measured couplings of Zn, Ga and O in crystalline oxides and hydroxides, r²SCAN's median miss was 20%, which misses our bar of 15%, LAK's 20% and HSE06's 18%. r²SCAN's were 20 to 26% too small at three Ga, 43% at the one Zn, and up to 17% too large at three O. With semicore potentials, which we tried afterwards, its median miss was 18%. We found none at In or H, or in a film.", "series": "Quadrupole couplings: added H atoms in amorphous Ga–Zn oxide (Ga:Zn = 1:5)", "cell": {"name": "cell 5, site 128", "atoms_with_no_defect": "Ga12 Zn60 O78", "side_Å": 12.34, "film's_density_g/cm³": 5.27}, "charge": "+1", "hydrogen_is": "a hydroxyl", "atoms_within_4_Å_of_the_defect_or_described_below,_by_their_numbers_in_this_cell,_xyz_in_Å": "H 150: 0.00 0.00 0.00; O 87: 0.25 0.47 0.82; O 119: 0.24 -1.00 -1.60; Zn 14: 2.06 -0.33 1.17; Zn 40: -1.32 0.45 2.13; Zn 18: 0.35 2.47 0.69; Zn 17: 1.78 0.15 -1.93; O 97: 1.41 -2.15 0.86; Ga 6: 0.53 -2.66 -0.70; Zn 53: -1.49 -0.71 -2.40; O 128: 3.06 0.34 -0.42; O 86: -2.92 0.78 1.20; O 142: -0.02 3.13 -1.04; O 84: -0.82 2.49 2.29; O 118: -2.95 0.46 -1.95; Zn 12: -3.27 1.66 -0.42; O 83: -1.48 -1.11 3.20; O 93: 2.23 2.90 1.13; O 147: -0.85 -3.81 -0.49; Zn 36: -1.82 -2.76 2.22", "nuclei": [{"nucleus": "²H of atom 150", "is": "a hydroxyl's H", "neighbours_(and_how_many_O_each_metal_has)": "nearest O at 0.977 and 1.90 Å; its O has Zn at 2.01 Å (4 O), Zn at 2.01 Å (4 O), Zn at 2.04 Å (4 O)", "C_Q_MHz": {"r²SCAN": 0.255, "LAK": 0.255, "HSE06": 0.256}, "η": {"r²SCAN": 0.02, "LAK": 0.02, "HSE06": 0.02}}, {"nucleus": "¹⁷O of atom 87", "is": "a hydroxyl's O", "neighbours_(and_how_many_O_each_metal_has)": "Zn at 2.01 Å (4 O), Zn at 2.01 Å (4 O), Zn at 2.04 Å (4 O); H at 0.977 Å", "from_the_defect_Å": 0.98, "in_the_perfect_film": "Zn at 1.93 Å (3 O), Zn at 1.94 Å (4 O), Zn at 1.95 Å (4 O), Zn at 2.15 Å (4 O)", "moved_from_there_Å": 0.37, "in_the_perfect_film_in_r²SCAN": {"C_Q_MHz": -3.03, "η": 0.64}, "C_Q_MHz": {"r²SCAN": -5.58, "LAK": -5.87, "HSE06": -5.66}, "η": {"r²SCAN": 0.23, "LAK": 0.19, "HSE06": 0.24}}, {"nucleus": "⁶⁷Zn of atom 17", "is": "the most changed metal within 4 Å", "neighbours": "O at 1.90, 1.95 and 1.99 Å; nearest metal Zn at 2.82 Å", "from_the_defect_Å": 2.63, "in_the_perfect_film": "O at 1.97, 2.00, 2.06 and 2.15 Å; nearest metal Zn at 2.79 Å", "moved_from_there_Å": 0.71, "in_the_perfect_film_in_r²SCAN": {"C_Q_MHz": 28.6, "η": 0.5}, "C_Q_MHz": {"r²SCAN": 42.0, "LAK": 42.7, "HSE06": 42.6}, "η": {"r²SCAN": 0.43, "LAK": 0.42, "HSE06": 0.47}}], "other_atoms_within_4_Å": {"columns": "the atom (and its neighbours), its distance from the defect in Å, C_Q in MHz in the perfect film in r²SCAN, the same here in r²SCAN, LAK and HSE06, and η here in r²SCAN", "rows": ["O 119 (GaZn2) 1.90 5.04 5.08 4.85 5.19 0.20", "Zn 14 (4 O) 2.39 -20.2 -14.9 15.1 -15.5 0.98", "Zn 40 (4 O, was 3 O) 2.54 45.7 27.6 28.0 28.3 0.53", "Zn 18 (4 O) 2.58 -12.2 -17.1 -17.3 -17.9 0.84", "O 97 (GaZn3) 2.71 3.41 3.38 3.25 3.43 0.59", "Ga 6 (4 O) 2.80 -12.4 -14.4 -14.5 -15.1 0.58", "Zn 53 (3 O) 2.91 52.0 51.8 52.9 52.3 0.05", "O 128 (Zn4) 3.10 2.58 -2.05 -2.01 -2.05 0.52", "O 86 (Zn3, was Zn4) 3.25 2.31 3.32 3.03 3.48 0.44", "O 142 (GaZn2) 3.30 2.85 3.24 3.00 3.39 0.60", "O 84 (GaZn3, was GaZn2) 3.48 3.96 -1.60 -1.44 -1.73 0.81", "O 118 (Zn4) 3.57 -2.56 -2.36 -2.23 -2.44 0.27", "Zn 12 (4 O) 3.69 17.0 16.8 17.1 17.2 0.39", "O 83 (GaZn2) 3.69 4.72 4.92 4.55 5.07 0.31", "O 93 (GaZn3) 3.83 -2.40 -2.37 -2.23 -2.50 0.49", "O 147 (GaZn2) 3.93 -3.88 -3.95 -3.72 -4.13 0.88", "Zn 36 (3 O, was 4 O) 3.98 26.5 48.3 49.3 49.2 0.29"]}, "run_times": ["r²SCAN ground state, with core levels and field gradients, in VASP, 2 runs (150 to 151 atoms): 395 to 509 s each on 16 vCPUs (AMD EPYC).", "LAK ground state, with core levels and field gradients, in VASP (151 atoms): 502 s on 16 vCPUs (AMD EPYC).", "HSE06 ground state, with core levels and field gradients, in VASP (151 atoms): 3,225 s on 16 vCPUs (AMD EPYC)."]}